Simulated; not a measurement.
{"conductor": "Rh (fcc)", "grain_boundary": "asymmetric 35.4° boundary (1 -4 1)/(-11 -4 5) (Σ27)", "guest": "C", "series": ["One C atom in each repeat of the asymmetric 35.4° boundary (1 -4 1)/(-11 -4 5) (Σ27) of Rh (fcc)"], "method_of_the_energies": "Plane-wave PAW DFT in our DFT code, at 0 K, without vibrations or spin–orbit coupling. The periodic cell has 224 atoms, and two boundaries about 17 Å apart, which an inversion makes alike. r²SCAN relaxed its atoms (to 0.015 eV/Å, on a coarser mesh, and without the program's test for saddles) and its third vector. The energies are single points on a mesh of 22 k-points in the whole zone, in a single layer along the normal, with a Gaussian smearing of 0.15 eV extrapolated to none, and with the search for lower electronic states on. Those in PBEsol and RPBE are on r²SCAN's structures, scaled evenly to each method's own bulk volume. The plane waves fade out smoothly around 540 eV in r²SCAN, 510 eV in PBEsol and 510 eV in RPBE. The segregation energy is the cost of moving the guest to the boundary from the perfect crystal, so a negative one favours the boundary. In the perfect crystal the guest has the lowest of 3 forms that r²SCAN relaxed, in holes that a learned potential proposed or in an atom's place. That cell is fixed, and has 144 sites and 72 k-points. Any of the host's atoms that are gained or lost count at the bulk's energy. The clean boundary has the same cutoffs and k-points.", "method_of_the_resistance": "Landauer transmission at zero bias between two semi-infinite perfect crystals, from plane-wave PAW DFT in our DFT code, in r²SCAN, PBEsol and LAK (the meta-GGA of Lebeda, Aschebrock and Kümmel), all on one structure. The junction's potential comes from a slab of 313 atoms, with about 15 Å or more of each crystal, k-points that span 38 Å or more, a Gaussian smearing of 0.1 eV and no search for lower electronic states. Each crystal's potential comes from a bulk run of its own. The plane waves fade out smoothly around 540 eV in r²SCAN, 510 eV in PBEsol and 570 eV in LAK. The conductance per area, G, is averaged over the electrons' energies at 300 K, with the atoms at rest, and is summed over 50 inequivalent k-points in r²SCAN, on a fixed mesh of 12×8. With G₁ and G₂ the perfect crystals' ballistic conductances, the specific resistance is 1/G − (1/G₁ + 1/G₂)/2, a formula that takes the arriving electrons' directions to be randomised. 1 fΩ m² is 10⁻¹⁵ Ω m². The junction is one boundary of the periodic cell, cut midway to the next on each side, and not relaxed again. The program's second, refined self-consistent run was left out.", "structure_found_by": "The clean boundary is the lowest that r²SCAN relaxed after a search on learned potentials. The learned potential PET-MAD relaxed one C atom in each of 166 of the boundary's holes, which gave 129 unlike sites that lie within 4 Å of its plane and beside a disturbed atom. This series takes that potential's three lowest, and others spread evenly over its ranks. This one was number 41 from the lowest, and r²SCAN relaxed it, with no annealing. The guests repeat with the cell.", "tests": "For three lone O and C atoms at such boundaries in Ru and Cu, finer meshes at the boundary changed the segregation energy by at most 0.025 eV (2.5%). A finer sum over k-points, with 15 Å of each crystal in place of 11, changed the added resistance by at most 3% of itself. Thicker grains weren't tested with a guest. Without one, grains about 1.7 times as thick changed the resistance by 7% in MoSi2, by 4% in Cu and by under 2% in seven other conductors. On 15 ordered grain boundaries in 11 conductors, 25 Å of each crystal in the slab changed the resistance by at most 0.5%. As a second code, SIESTA with TBtrans repeated 21 of our smaller general boundaries and faults in PBEsol, on the same structures and by the same formula. Of those, 9 had guests, and all were drawn at random. Our DFT code's whole resistance differed from SIESTA's by a median 0.9%, and by at most 19%.", "lab_check": "We found no usable measurement of what a known amount of an impurity adds to a boundary's resistance. On elemental metals' clean boundaries this method missed its lab check, as in earlier studies, since real polycrystals resisted up to several times as much. These energies haven't been compared with measurements.", "geometry": {"chosen": "At random, from the boundaries with unlike planes on the two sides that fit a small periodic cell, are turned by over 15° and lie over 10° from a symmetric one, leaving out those near Σ3 to Σ11. It stands for a general boundary, but isn't a draw from a real film's.", "lower grain": {"plane": "(1 -4 1)", "along_x": "[1 0 -1]"}, "upper grain": {"plane": "(-11 -4 5)", "along_x": "[1 -4 -1]"}, "disorientation_deg": 35.4, "that_smallest_equivalent_rotation's_axis_from_the_boundary's_normal_deg": 18, "sigma": 27, "largest_strain_of_either_grain_in_the_plane_percent": 0.0, "r²SCAN_lattice_constants_A": [3.801, 3.801, 3.801]}, "guests_per_nm2": 1.09, "segregation_energy_eV": {"r²SCAN": -0.49, "PBEsol": -0.48, "RPBE": -0.35}, "resistance": {"r²SCAN": {"specific_resistance_fOhm_m2": 0.47, "conductance_per_fOhm_m2": 1.118, "perfect_crystal's_ballistic_conductance_per_fOhm_m2": {"lower grain": 2.36, "upper grain": 2.35}, "percent_of_channels_reflected": {"lower grain": 52.7, "upper grain": 52.3}, "percent_that_must_reflect_for_want_of_a_channel_at_the_same_wavevector_of_this_cell": {"lower grain": 5.0, "upper grain": 4.0}, "change_in_the_resistance_on_every_other_k_point_percent": 0.5}, "PBEsol": {"specific_resistance_fOhm_m2": 0.48, "conductance_per_fOhm_m2": 1.102, "perfect_crystal's_ballistic_conductance_per_fOhm_m2": {"lower grain": 2.35, "upper grain": 2.33}, "percent_of_channels_reflected": {"lower grain": 53.0, "upper grain": 52.6}, "percent_that_must_reflect_for_want_of_a_channel_at_the_same_wavevector_of_this_cell": {"lower grain": 5.0, "upper grain": 4.0}, "change_in_the_resistance_on_every_other_k_point_percent": 0.4}, "LAK": {"specific_resistance_fOhm_m2": 0.458, "conductance_per_fOhm_m2": 1.138, "perfect_crystal's_ballistic_conductance_per_fOhm_m2": {"lower grain": 2.39, "upper grain": 2.37}, "percent_of_channels_reflected": {"lower grain": 52.4, "upper grain": 51.9}, "percent_that_must_reflect_for_want_of_a_channel_at_the_same_wavevector_of_this_cell": {"lower grain": 6.0, "upper grain": 5.0}, "change_in_the_resistance_on_every_other_k_point_percent": 0.4}}, "its_range_across_methods_as_percent_of_their_mean": 4.6, "resistivity_that_one_such_boundary_across_a_line_every_10_nm_would_add_uOhm_cm": {"r²SCAN": 4.7, "PBEsol": 4.8, "LAK": 4.58}, "the_clean_boundary": {"r²SCAN_energy_J_m2": 1.65, "specific_resistance_fOhm_m2": {"r²SCAN": 0.445, "PBEsol": 0.456, "LAK": 0.432}}, "added_resistance": {"fOhm_m2": {"r²SCAN": 0.025, "PBEsol": 0.024, "LAK": 0.026}, "as_percent_of_the_clean": {"r²SCAN": 5.6, "PBEsol": 5.2, "LAK": 6.0}, "agreement": "Every method has the resistance rise.", "fOhm_m2_on_every_other_k_point": {"r²SCAN": 0.024, "PBEsol": 0.024, "LAK": 0.026}}, "the_boundary": {"about": "In r²SCAN, against the perfect crystal with as many atoms. An atom is disturbed if its dozen or so nearest neighbours lie, as a root mean square, over 0.27 Å from their places on either side. Those counts, the distances and the holes are of the host's atoms alone. A guest's neighbours reach to 1.25 times its shortest bond to another element, allowing for the atoms' sizes.", "guests": [{"height_over_the_boundary's_plane_A": -0.4, "neighbours_A": [["Rh", 1.95], ["Rh", 2.02], ["Rh", 2.02], ["Rh", 2.02], ["Rh", 2.08]], "Voronoi_volume_A3": 9.3, "Bader_charge_e": -0.55}], "the_guest_in_the_bulk": {"sort": "an added atom", "neighbours_A": [["Rh", 2.0], ["Rh", 2.0], ["Rh", 2.0], ["Rh", 2.0], ["Rh", 2.0], ["Rh", 2.0]], "Voronoi_volume_A3": 8.0, "Bader_charge_e": -0.59}, "farthest_that_a_host_atom_moved_A": 0.15, "with_the_guests": {"repeat's_area_A2": 91.9, "excess_volume_A3_per_A2": 0.41, "disturbed_atoms_per_nm2": 39.2, "thickness_of_their_layer_A": 6.6, "change_in_pairs_within_3.24_A_per_nm2": {"Rh–Rh": -23.9}, "shortest_distances_A": {"Rh–Rh": {"here": 2.45, "in_the_bulk": 2.69}}, "roomiest_hole's_distance_to_its_atoms_A": {"here": 2.14, "in_the_bulk": 1.9}}, "clean": {"repeat's_area_A2": 91.9, "excess_volume_A3_per_A2": 0.34, "disturbed_atoms_per_nm2": 39.2, "thickness_of_their_layer_A": 6.5, "change_in_pairs_within_3.24_A_per_nm2": {"Rh–Rh": -22.8}, "shortest_distances_A": {"Rh–Rh": {"here": 2.44, "in_the_bulk": 2.69}}, "roomiest_hole's_distance_to_its_atoms_A": {"here": 2.11, "in_the_bulk": 1.9}}}, "structure": {"repeat_in_the_plane_A": [[8.0623, 0.0, 0.0], [2.6874, 11.4019, 0.0]], "lower_crystal": {"fills_the_heights_below_A": -0.224, "vectors_A": [[-2.6874, 0.0, 0.0], [0.0, -11.4019, 0.0], [1.3437, -4.4341, 0.4479]], "atoms_A": [["Rh", 1.344, 5.701, 0.0]]}, "atoms_between_A": [["Rh", 4.025, 5.694, -0.018], ["Rh", 1.344, 5.701, 0.0], ["Rh", 6.725, 5.708, 0.018], ["Rh", 8.066, 1.27, 0.454], ["Rh", 5.371, 1.264, 0.455], ["Rh", 2.685, 1.287, 0.491], ["Rh", 6.718, 8.226, 0.856], ["Rh", 4.025, 8.223, 0.87], ["Rh", 9.403, 8.226, 0.884], ["Rh", 5.37, 3.798, 1.347], ["Rh", 8.079, 3.797, 1.358], ["Rh", 2.686, 3.816, 1.375], ["Rh", 6.725, 10.759, 1.768], ["Rh", 9.394, 10.773, 1.775], ["Rh", 4.033, 10.773, 1.782], ["Rh", 5.362, 6.327, 2.236], ["Rh", 2.677, 6.327, 2.241], ["Rh", 8.057, 6.326, 2.253], ["Rh", 6.715, 1.913, 2.695], ["Rh", 4.037, 1.9, 2.726], ["Rh", 1.357, 1.919, 2.732], ["Rh", 5.385, 8.851, 3.085], ["Rh", 8.04, 8.848, 3.093], ["Rh", 2.68, 8.857, 3.098], ["Rh", 6.724, 4.399, 3.559], ["Rh", 4.009, 4.42, 3.611], ["Rh", 1.357, 4.438, 3.622], ["Rh", 8.042, -0.005, 4.001], ["Rh", 2.714, 0.002, 4.008], ["Rh", 5.369, 0.014, 4.019], ["Rh", 6.72, 6.966, 4.468], ["Rh", 3.979, 6.966, 4.476], ["Rh", 9.417, 6.993, 4.511], ["Rh", 8.045, 2.519, 4.958], ["Rh", 5.398, 2.542, 5.004], ["Rh", 2.733, 2.542, 5.054], ["Rh", 4.049, 9.496, 5.252], ["Rh", 9.344, 9.495, 5.273], ["Rh", 6.701, 9.513, 5.357], ["Rh", 5.383, 5.076, 5.685], ["Rh", 8.058, 5.111, 5.828], ["Rh", 2.704, 5.142, 5.999], ["Rh", 1.36, 0.611, 6.119], ["Rh", 6.742, 0.612, 6.268], ["Rh", 4.069, 0.641, 6.359], ["Rh", 5.306, 7.67, 6.601], ["Rh", 8.034, 7.678, 6.718], ["Rh", 2.64, 9.857, 7.292], ["C", 1.209, 5.048, 7.36], ["Rh", 1.178, 2.972, 7.383], ["Rh", 4.145, 3.031, 7.39], ["Rh", 8.106, 10.117, 7.594], ["Rh", 5.548, 10.081, 7.684], ["Rh", 6.639, 4.074, 7.727], ["Rh", 2.543, 7.336, 7.768], ["Rh", 4.67, 5.666, 7.988], ["Rh", 6.966, 1.746, 8.479], ["Rh", 1.113, 0.376, 8.542], ["Rh", 8.317, 6.147, 8.765], ["Rh", 2.524, 4.712, 8.854], ["Rh", 6.122, 7.71, 9.036], ["Rh", 4.678, 0.742, 9.23], ["Rh", 3.838, 9.119, 9.356], ["Rh", 9.671, 10.705, 9.506], ["Rh", 2.579, 2.229, 9.64], ["Rh", 8.306, 3.657, 9.818], ["Rh", 6.104, 5.171, 10.018], ["Rh", 3.832, 6.664, 10.174], ["Rh", 9.632, 8.086, 10.198], ["Rh", 7.431, 9.628, 10.298], ["Rh", 5.225, 11.088, 10.548], ["Rh", 8.308, 1.193, 10.779], ["Rh", 6.036, 2.627, 10.812], ["Rh", 3.884, 4.112, 11.05], ["Rh", 1.595, 5.587, 11.163], ["Rh", 7.439, 7.097, 11.281], ["Rh", 5.237, 8.555, 11.482], ["Rh", 2.956, 10.024, 11.645], ["Rh", 6.071, 0.133, 11.779], ["Rh", 3.863, 1.577, 11.877], ["Rh", 1.621, 3.065, 12.048], ["Rh", 7.43, 4.539, 12.202], ["Rh", 5.207, 6.024, 12.365], ["Rh", 2.94, 7.498, 12.511], ["Rh", 8.761, 8.975, 12.603], ["Rh", 6.549, 10.462, 12.786], ["Rh", 1.615, 0.53, 12.946], ["Rh", 7.423, 2.023, 13.117], ["Rh", 5.202, 3.484, 13.26], ["Rh", 2.956, 4.968, 13.399], ["Rh", 8.769, 6.441, 13.537], ["Rh", 6.551, 7.927, 13.709], ["Rh", 4.303, 9.397, 13.847], ["Rh", 10.111, 10.878, 13.986], ["Rh", 5.19, 0.959, 14.157], ["Rh", 2.96, 2.428, 14.282], ["Rh", 8.782, 3.907, 14.443], ["Rh", 6.542, 5.391, 14.596], ["Rh", 4.289, 6.875, 14.736], ["Rh", 2.041, 8.347, 14.878], ["Rh", 7.891, 9.825, 15.046], ["Rh", 5.647, 11.294, 15.175], ["Rh", 0.711, 1.378, 15.326], ["Rh", 6.537, 2.861, 15.504], ["Rh", 4.299, 4.337, 15.637], ["Rh", 2.059, 5.811, 15.772], ["Rh", 7.886, 7.289, 15.947], ["Rh", 5.645, 8.763, 16.077], ["Rh", 3.394, 10.245, 16.219], ["Rh", 6.54, 0.329, 16.398], ["Rh", 4.297, 1.801, 16.536], ["Rh", 2.059, 3.272, 16.672], ["Rh", 7.89, 4.754, 16.835], ["Rh", 5.642, 6.234, 16.979]], "upper_crystal": {"fills_the_heights_above_A": 17.054, "vectors_A": [[8.0623, 0.0, 0.0], [2.6874, 11.4019, 0.0], [-2.2395, 1.478, 0.1493]], "atoms_A": [["Rh", 5.642, 6.234, 16.979]]}}, "run_times": ["relaxations of the guest in the boundary's holes, on the learned potential PET-MAD (224 atoms): 795 s on 32 vCPUs (AMD EPYC).", "r²SCAN relaxation of the boundary with its guest, in our DFT code (224 atoms): 225 s on 32 vCPUs (AMD EPYC).", "r²SCAN single points of the grains' perfect crystals, in our DFT code (1 atoms): 13 s on 16 vCPUs (AMD EPYC 9755).", "r²SCAN relaxation of the clean boundary, in our DFT code (222 atoms): 232 s on 32 vCPUs (Intel Xeon).", "relaxations of the guest in the perfect crystal's holes, on the learned potential PET-MAD (145 atoms): 53 s on 32 vCPUs (Intel Xeon).", "r²SCAN relaxation of the guest in the perfect crystal, in our DFT code, 3 runs (144 to 145 atoms): 11 to 31 s each on one H200.", "r²SCAN single point of the perfect supercell, in our DFT code, 2 runs (144 atoms): 12 to 71 s each on one H200.", "r²SCAN single point of the guest in the perfect crystal, in our DFT code (145 atoms): 90 s on one H200.", "PBEsol relaxation of the bulk, in our DFT code (1 atoms): 6 s on 16 vCPUs (AMD EPYC).", "PBEsol single point of the guest in the perfect crystal, in our DFT code (145 atoms): 71 s on one H200.", "PBEsol single point of the perfect supercell, in our DFT code (144 atoms): 40 s on one H200.", "RPBE relaxation of the bulk, in our DFT code (1 atoms): 6 s on 16 vCPUs (AMD EPYC).", "RPBE single point of the guest in the perfect crystal, in our DFT code (145 atoms): 49 s on one H200.", "RPBE single point of the perfect supercell, in our DFT code (144 atoms): 49 s on one H200.", "r²SCAN single point of the bicrystal with its guests, in our DFT code (224 atoms): 112 s on one H100.", "r²SCAN single points of the grains' perfect crystals, in our DFT code (1 atoms): 19 s on one H100.", "PBEsol single point of the bicrystal with its guests, in our DFT code (224 atoms): 57 s on one H100.", "PBEsol single points of the grains' perfect crystals, in our DFT code (1 atoms): 16 s on one H100.", "RPBE single point of the bicrystal with its guests, in our DFT code (224 atoms): 57 s on one H100.", "RPBE single points of the grains' perfect crystals, in our DFT code (1 atoms): 16 s on one H100.", "r²SCAN single point of the bicrystal, in our DFT code (222 atoms): 110 s on one H100.", "PBEsol single point of the bicrystal, in our DFT code (222 atoms): 60 s on one H100.", "RPBE single point of the bicrystal, in our DFT code (222 atoms): 52 s on one H100.", "r²SCAN transmission in our DFT code, 2 runs (312 to 313 atoms): 294 to 341 s each on one H100.", "PBEsol transmission in our DFT code, 2 runs (312 to 313 atoms): 257 to 273 s each on one H100.", "LAK transmission in our DFT code, 2 runs (312 to 313 atoms): 315 to 326 s each on one H100.", "r²SCAN relaxation of the boundary with its guests taken out again, in our DFT code (222 atoms): 18 s on one H100."]}